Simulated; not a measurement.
{"formula": "SrRh2Bi2", "space_group": "P2_1/m", "property": "relaxed structure and formation energy", "method": {"name": "r²SCAN", "program": "dft", "known_error": "On compounds other than oxides and halides in our tests, it missed measured formation enthalpies by 0.06 eV per atom and volumes by 1.6% on average. Its competing phases and elements may have used any of our builds. Put on one zero, their energies agreed within 0.13 meV per atom in nine of ten, but about one magnetic run in fifty ended in another state."}, "notes": ["A learned potential took the relaxation's first steps, and DFT finished it. No distortion of lower symmetry was looked for, except any that an order of spins or orbitals brings, so the crystal may be unstable against one.", "The values with spin–orbit coupling rest on a further run, with no atom moved. All the others leave it out. In our tests on four compounds of Pb, formation energies lay 0.12 eV per atom below measured enthalpies on average without the coupling, and 0.03 below with it.", "The hull is built from a list of measured and predicted phases of these elements, in the same method. Most of those were relaxed by a learned potential and then loosely by DFT, which in a few left the potential's cell as it was.", "In our tests the cohesive energies of 22 transition metals missed by 0.4 eV per atom on average, and a compound carries its elements' errors in proportion.", "Without spin–orbit coupling, which lowers free atoms of Tl, Pb, Bi and Po, the cohesive energy is too high.", "The states at the Fermi level are averaged over about 0.1 eV.", "A label such as Rh1 counts that element's sites, in the structure's order.", "The formation energy is relative to fcc Sr (ferromagnetic in r²SCAN, unlike the real metal; the moments lower that metal by about 8 meV per Sr atom), fcc Rh and rhombohedral Bi."], "caution": "Some of these results are doubtful; see the notes after them.", "values": {"formation_energy_eV_per_atom": -0.475, "energy_above_hull_meV_per_atom": 11, "cohesive_energy_eV_per_atom": 3.92, "band_gap_eV": 0.0, "states_at_fermi_level_per_eV_per_atom": 0.58, "unenhanced_sommerfeld_coefficient_mJ_per_K2_per_mol_of_atoms": 1.37, "density_g_per_cm3": 9.77, "volume_Å3_per_atom": 24.19, "magnetic_order": "none", "formation_energy_with_spin_orbit_eV_per_atom": -0.423, "band_gap_with_spin_orbit_eV": 0.0, "states_at_fermi_level_with_spin_orbit_per_eV_per_atom": 0.6, "dimensions_of_bonding": 3, "is_polar": false, "nearest_neighbours_Å": {"Rh–Bi": 2.69, "Sr–Rh": 3.19}, "neighbours": {"Sr": "8 Rh at 3.19 to 3.82 Å and 9 Bi at 3.56 to 3.80 Å", "Rh1": "5 Bi (1 at 2.69, 2 at 2.73 and 2 at 2.75 Å) and 4 Sr (2 at 3.62 and 2 at 3.71 Å)", "Rh2": "4 Bi (1 at 2.70, 2 at 2.71 and 1 at 2.79 Å), 2 Rh at 3.01 Å and 4 Sr (1 at 3.19, 2 at 3.52 and 1 at 3.82 Å)", "Bi1": "5 Rh at 2.69 to 2.79 Å and 5 Sr (2 at 3.59, 2 at 3.70 and 1 at 3.80 Å)", "Bi2": "4 Rh (2 at 2.73 and 2 at 2.75 Å), 4 Bi (2 at 3.38 and 2 at 3.42 Å) and 4 Sr (2 at 3.56, 1 at 3.62 and 1 at 3.67 Å)"}, "lowest_mixture_of_other_formulas": [{"formula": "RhBi", "space_group": "P6_3/mmc", "share_of_atoms": 0.5, "formation_energy_eV_per_atom": -0.192, "structure_is_from": "the Materials Project"}, {"formula": "Sr4Bi3", "space_group": "Pbam", "share_of_atoms": 0.35, "formation_energy_eV_per_atom": -1.114, "structure_is_by_analogy": true}, {"formula": "Rh", "share_of_atoms": 0.15}], "energy_above_that_mixture_meV_per_atom": 11}, "structure": {"cell": {"a": 4.863, "b": 4.756, "c": 10.468, "beta": 92.34}, "sites": [["Sr", "2e", 0.2378, 0.25, 0.2436], ["Rh", "2e", 0.2644, 0.25, 0.6254], ["Rh", "2e", 0.8109, 0.25, 0.004], ["Bi", "2e", 0.2899, 0.25, 0.8824], ["Bi", "2e", 0.7528, 0.25, 0.5027]], "relaxed_in": "r²SCAN", "before_relaxation": {"source": "a calculated one from the Alexandria database", "space_group": "P2_1/m", "cell": {"a": 4.904, "b": 4.783, "c": 10.58, "beta": 92.43}, "sites": [["Sr", "2e", 0.2344, 0.25, 0.2427], ["Rh", "2e", 0.265, 0.25, 0.6277], ["Rh", "2e", 0.8141, 0.25, 0.0034], ["Bi", "2e", 0.2946, 0.25, 0.8837], ["Bi", "2e", 0.7525, 0.25, 0.5021]]}}, "notes_on_the_results": {"notes": ["The Sr₄Bi₃ in the mixture lies 25 meV per atom below a measured form, which is in space group I-43d (COD 4344124).", "Learned potentials relaxed some other structures of this formula and put them higher, and DFT didn't calculate them, so one may still be lower. The nearest is in space group I4/mmm, and is estimated to lie about 55 meV per atom higher.", "The relaxed crystal is itself among the listed phases, one from Alexandria.", "No lower state came from starting with parallel or opposed spins."]}, "run_times": {"relaxation_and_ground_state": ["The learned potential PET-MAD, first guess at the structure, which DFT may not use (10 atoms): 12 s on 4 vCPUs (Intel Xeon).", "r²SCAN single point, 3 runs (10 atoms): from 13 s to 18 s (both of those: 144 k-points, light settings) on 4 vCPUs (AMD EPYC), summing to 47 s.", "r²SCAN single point, 9 runs: from 8 s (10 atoms, 144 k-points, spin-polarised, light settings) to 18 s (20 atoms, 72 k-points, spin-polarised, light settings) on 16 vCPUs (AMD EPYC), summing to 1.9 min.", "r²SCAN relaxation (10 atoms, 168 k-points, 6 steps): 15 s on 16 vCPUs (AMD EPYC).", "r²SCAN single point with band energies (10 atoms, 196 k-points, bands at 288 k-points): 15 s on 16 vCPUs (AMD EPYC).", "r²SCAN single point with density of states (10 atoms, 72 k-points, 576-point k-mesh for the density of states): 15 s on 16 vCPUs (AMD EPYC).", "r²SCAN+SOC single point with density of states (10 atoms, 72 k-points, 576-point k-mesh for the density of states): 47 s on 16 vCPUs (AMD EPYC).", "Together these used 58 vCPU-minutes."]}}